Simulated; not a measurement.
{"step": "CH2CHCH2* → CH2CHCH* + H*", "face": "NiAl(110)", "about": "Part of a network of reactions for the thermal atomic layer deposition of NiAl on itself. The slab was cut from the crystal at rev-vdW-DF2's lattice (a = 2.881 Å), and is 6.2 Å thick, with its lowest 50% of atoms held and Al and Ni outermost. In rev-vdW-DF2 it had the lowest surface energy of 8 endings of 5 low-index faces that aren't polar, each in its smallest cell, at chemical potentials midway between those of the film's equilibria with its two neighbouring solids. In rev-vdW-DF2's tests of this slab with Cl, CO and an adatom, a finer k-mesh than the energies' moved an energy of adsorption by up to 0.02 eV (1.2%), a wider cell (where the site was the same) by 0.01 eV (1.1%), and more held layers by 0.04 eV (2.9%), where the percentages are of those energies' mean size.", "method": "Plane-wave PAW DFT in our DFT code. rev-vdW-DF2 made the structures and vibrations, from starts that learned potentials proposed, and r²SCAN+rVV10, optB88-vdW and RPBE are single points on those structures. optB88-vdW is close kin to rev-vdW-DF2, so their agreement shows little, and RPBE has no dispersion, so it binds large fragments too weakly. A star marks what is adsorbed. Each fragment is alone in its cell on a clean face, where a film that grows is crowded and rough. Energies are electronic, with no zero-point energy unless they say so. The slab is Al32Ni32, with its lowest 32 atoms held, in a cell of 0.94 nm² by 22.5 Å, with a dipole correction. Its k-mesh is 2×2 shifted for structures and 3×3 for energies, which are extrapolated from a Gaussian smearing of 0.2 eV. Each energy had a search for lower electronic states. rev-vdW-DF2's also tested for a magnet, and the other methods have spin only where it found one. Wavenumbers are with the slab held still, so by the reduced mass the stretch of a bond to one of its atoms is too low, by up to about half where that atom is much the lighter. Reactants and products are each at their lowest found, and apart, from runs that aren't among those timed here. Atoms count as bonded within 1.22 times the sum of their covalent radii plus 0.1 Å, and hollows of different stacking aren't told apart.", "search": "The learned potential PET-MAD began 18 scans and 40 guesses with the bonds half made, and refined the lowest, which it also tried at 24 other places. Another learned potential climbed from 32 copies of the lowest tops. DFT tried 4 of the lowest paths, and a lower one may exist. Moves between sites and conformers are taken to be faster than the step. One calculator jumped between all these structures, which is the likely cause of any warning on its trajectory's energy.", "known_errors": ["Against 15 barriers of small molecules on Ru, Rh, Ir and NiAl, derived from measurements (three are those of functionals that match molecular beams, one of them RPBE), the mean absolute error was 0.41 eV (46% of the mean size) in rev-vdW-DF2, 0.50 (55%) in r²SCAN+rVV10, 0.35 (39%) in optB88-vdW and 0.16 (18%) in RPBE. On average rev-vdW-DF2 put the 7 from the gas 0.56 eV (77%) too low, the 5 splittings on the surface 0.29 eV (31%) too low and the 3 recombinations 0.28 eV (22%) too high. In rev-vdW-DF2, 29 differences between them of over 0.2 eV (0.87 on average) were 58% off, and 86% had the right sign. So rev-vdW-DF2 missed our pass mark (0.2 eV and 25%, with differences under 50% off and 85% right in sign). RPBE met it. Trends between faces are barely tested. No measured case had a halogen, a precursor or a large ligand, or was on Mo or a silicide.", "A random 162 steps were searched again on PET-MAD alone, about three times as hard and from another seed. In rev-vdW-DF2 its top was over 0.1 eV lower (about 14% of a typical barrier) in 24, and that much higher in 11. Only 10 of the lower ones were converged saddles that lead to the products, and those were at most 0.5 eV lower.", "As a test of the program alone, VASP made r²SCAN+rVV10 single points on the same structures for 1099 steps of smaller fragments without spin. Its barriers differed from our DFT code's by a mean 0.004 eV (0.6% of their mean size), and by at most 0.03."], "outcome": "The top is a saddle that was converged on DFT's forces, with a negative curvature along its mode. DFT relaxations from its two sides gave the structures before and after it. Those could stop at 0.05 eV/Å, so either may be a shelf and no true minimum.", "top_above_the_reactants_eV": {"rev-vdW-DF2": 0.87, "r²SCAN+rVV10": 0.78, "optB88-vdW": 0.97, "RPBE": 1.09, "range": "0.31 eV, 33% of their mean size (0.19 eV without RPBE)"}, "reaction_energy_eV": {"rev-vdW-DF2": 0.18, "r²SCAN+rVV10": 0.0, "optB88-vdW": 0.27, "RPBE": 0.43, "range": "0.43 eV, 195% of their mean size (0.27 eV without RPBE)", "signs": "too near zero to tell"}, "rates": {"about": "By transition-state theory, at kT/h over the highest in free energy of the top and the two sides, with no tunnelling, diffusion or count of equivalent paths. Where two fragments meet, a constant is per site, and is to be multiplied by both coverages. The adsorbate's atoms vibrate harmonically on a rigid slab, with imaginary modes and those under 50 cm⁻¹ raised to that, which understates the entropy of what is loosely bound.", "°C": [200, 300, 400], "forward": {"rev-vdW-DF2_zero_point_change_to_the_top_eV": -0.17, "rev-vdW-DF2_prefactor_over_the_top_at_300_°C_per_s": "1.7e+12", "log10_rate_constant_per_s": {"rev-vdW-DF2": [4.7, 6.0, 7.0], "r²SCAN+rVV10": [5.6, 6.8, 7.7], "optB88-vdW": [3.6, 5.2, 6.2], "RPBE": [2.3, 4.1, 5.3], "range": [3.3, 2.7, 2.4], "range_without_RPBE": [2.0, 1.6, 1.5]}}, "backward": {"rev-vdW-DF2_zero_point_change_to_the_top_eV": 0.0, "rev-vdW-DF2_prefactor_over_the_top_at_300_°C_per_s": "9.5e+12", "log10_rate_constant_per_s": {"rev-vdW-DF2": [5.6, 6.9, 7.9], "r²SCAN+rVV10": [4.6, 6.1, 7.2], "optB88-vdW": [5.4, 6.8, 7.8], "RPBE": [5.9, 7.2, 8.1], "range": [1.3, 1.1, 0.9], "range_without_RPBE": [1.0, 0.8, 0.7]}}}, "in_rev-vdW-DF2": {"apart": {"CH2CHCH2*": "C to 1 Ni (×2); C to 1 Al", "CH2CHCH*": "C to 1 Al and 1 Ni (×2); C to 1 Ni", "H*": "H to 1 Al and 2 Ni"}, "along_the_path": {"before": {"eV_against_the_top_on_the_structures_mesh": -0.86, "parting_C1–H2_Å": 1.1, "bonded": "C to 1 Ni (×2); C to 1 Al"}, "top": {"eV_against_the_top_on_the_structures_mesh": 0.0, "parting_C1–H2_Å": 1.79, "bonded": "C to 1 Al and 2 Ni; H to 1 Ni; C to 1 Ni; C to 1 Al"}, "after": {"eV_against_the_top_on_the_structures_mesh": -0.46, "parting_C1–H2_Å": 3.03, "bonded": "C to 1 Al and 2 Ni; H to 1 Al and 2 Ni; C to 1 Ni; C to 1 Al"}}, "at_the_top": {"bonds_to_the_slab_Å": {"C1–Ni(s)": [2.01, 2.09], "C1–Al(s)": [2.15], "H2–Ni(s)": [1.49], "C4–Ni(s)": [2.12], "C6–Al(s)": [2.03]}, "own_bonds_Å": {"C1–H3": 1.12, "C1–C4": 1.43, "C4–H5": 1.1, "C4–C6": 1.48, "C6–H7": 1.1, "C6–H8": 1.1}, "bader_charge_e": -1.25, "bader_charges_e": {"C1": -0.62, "H2": -0.07, "H3": 0.01, "C4": -0.09, "H5": 0.04, "C6": -0.55, "H7": 0.01, "H8": 0.02}, "work_function_eV": {"clean": 4.89, "with_it": 4.4}, "d_band_centre_of_the_bonded_atoms_when_clean_eV": -1.53, "largest_move_of_a_slab_atom_Å": 0.23, "wavenumbers_cm-1": "688i 148 199 266 350 370 432 475 546 610 771 846 939 980 1049 1149 1190 1340 1385 1901 2784 2912 2989 3005", "structure_Å": "C1 0.00 0.00 1.33; H2 0.34 1.75 1.46; H3 0.80 -0.51 1.93; C4 -1.28 -0.16 1.95; H5 -1.38 -0.98 2.68; C6 -2.20 0.99 2.03; H7 -3.18 0.74 2.45; H8 -1.77 1.83 2.59; Al(s) 1.25 -1.00 -0.10; Ni(s) -1.25 -1.01 0.00; Ni(s) 0.44 1.45 0.01; Al(s) -2.29 1.55 0.07"}}, "run_times": ["a search for a fragment's poses with the learned potential PET-MAD (72 atoms): 381 s on 16 vCPUs (AMD EPYC).", "a search for a step's saddles with the learned potential PET-MAD (72 atoms): 475 s on 16 vCPUs (AMD EPYC).", "rev-vdW-DF2 search for a saddle and its ends in our DFT code, with the learned potential PET-MAD choosing the steps, 2 runs (72 atoms): 316 to 700 s each on 16 vCPUs (AMD EPYC).", "rev-vdW-DF2 relaxation of a slab in our DFT code (64 atoms): 23 s on 16 vCPUs (AMD EPYC).", "rev-vdW-DF2 single point on a slab in our DFT code, with a search for lower electronic states, 3 runs (64 to 72 atoms): 11 to 232 s each on 16 vCPUs (AMD EPYC).", "r²SCAN+rVV10 single point on a slab in our DFT code, with a search for lower electronic states, 2 runs (64 to 72 atoms): 71 to 95 s each on 16 vCPUs (AMD EPYC).", "optB88-vdW single point on a slab in our DFT code, with a search for lower electronic states, 2 runs (64 to 72 atoms): 18 to 43 s each on 16 vCPUs (AMD EPYC).", "RPBE single point on a slab in our DFT code, with a search for lower electronic states, 2 runs (64 to 72 atoms): 17 to 33 s each on 16 vCPUs (AMD EPYC).", "searches for saddles and their ends with a learned potential, and not DFT (72 atoms): 15 s on one shared H100.", "rev-vdW-DF2 force constants of an adsorbate by finite differences in our DFT code, 2 runs (72 atoms): 267 to 319 s each on 16 vCPUs (AMD EPYC)."]}